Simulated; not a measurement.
{"film": "amorphous In–Ga oxide (In:Ga = 1:1)", "defect": "one added H", "method": "Plane-wave PAW DFT in VASP 6.6.1, with the potentials In_d, Ga_d_GW, Zn, O and H, at 450 eV, in a periodic amorphous cell of about 72 metal atoms, made self-consistent at the one k-point (¼, ¼, ¼). Each run begins with a rough one in PBEsol, which in a charged cell gives a BRMIX warning, as it starts from neutral atoms. Every run is a single point at a structure that r²SCAN relaxed in our DFT code, in a cell that a learned potential had quenched. A defect's structure is a minimum from a search about one site. It needn't be the lowest there, nor its charge the stable one. The cell has one defect for about 100 O, and a uniform background cancels any charge. Its O are matched to the perfect film's by the least movement, which also names any vacant site, and a distance from the defect is from the nearest of that site and its H. r²SCAN and LAK are meta-GGAs, and HSE06 is a screened hybrid. A shift is a core electron's binding energy, as XPS sees it, less its element's mean in the perfect cell. An initial-state shift has no hole, and is that of the depth of r²SCAN's 1s level, for the metals too. A shift with the hole comes from the cost in total energy of taking an electron from one atom's O 1s, In 3d, Ga 2p or Zn 2p shell and out of the cell, while the valence electrons relax, without spin, and the atoms and the other core electrons are held. That cost less the 1s level's depth is set against its mean over eight O, or two atoms of that metal, drawn at random from the perfect cell, and the difference is added to the initial-state shift. A defect's cell is aligned with the perfect one on the levels of the half of the atoms that lie furthest from the defect. The atoms described are any hydroxyl's O, the nearest metal to any H on metal and, where electrons are trapped, the nearby metal or pair of metals whose spheres gain most s electrons in r²SCAN. Beside an H, those must also match the metals that hold the electrons in our DFT code. If that leaves no O or no metal, the most changed one is added, which is that within 4 Å whose 1s level the defect moves most, up or down. In, Ga and Zn count as bonded to O within 2.65, 2.35 and 2.5 Å, and to H within 2.45, 2.2 and 2.25, and H to O within 1.3.", "film's_making": "The film is modelled by 8 cubic, periodic and stoichiometric cells of 180 atoms, with no surface and no hydrogen of their own. A learned potential cooled each from a melt, at 10 K/ps from 1,900 to 700 K, at no pressure. r²SCAN relaxed the cells to zero pressure, though a cube keeps a shear stress of about 1 GPa, and aged them: it put a vacancy (neutral, and +2) or a proton at each O, or a hydride beside each metal atom, relaxed, undid that and relaxed again, and kept any form that was over 0.04 eV lower with no O–O or metal–metal bond. A wider search can still find lower ones. A sputtered or ALD film isn't made so, and its structure may differ.", "known_errors": "An initial-state shift can have the wrong sign beside a defect: in our first 450 or so defects, r²SCAN's hole added 0.4 to 1.0 eV at a hydroxyl, and took 0.3 to 1.0 eV from a metal with trapped electrons, 0.2 ± 0.1 from a hydride's metal and 0.1 ± 0.2 from an O beside a vacancy. Beside a charged defect that was alone, with no free carriers, the shifts would be roughly 0.2 eV higher for each positive charge and lower for each negative one, which can be 100% of them, and that isn't added. The few drawn atoms leave the zero of the shifts with a hole unsure by about 0.04 eV, or 8% of a shift of 0.5 eV. In five defects' cells, a cutoff of 600 eV or four k-points moved r²SCAN's shifts by at most 0.01 eV, or 2% of their mean size. Between gases, such shifts were within about 5% of those of PySCF with all electrons, though each metal had only two or three gases. No larger cell was tried, and no second code has repeated a film.", "lab_check": "Against hydroxyls' measured O 1s shifts in eight crystalline hydroxides and oxyhydroxides, r²SCAN's were 14% (0.16 eV) off on average, mostly too small, which passes our bar of 25%. LAK's and HSE06's were 12% off. In amorphous InGaZnO₄, ZnGa₂O₄ and ZnAl₂O₄, seven separations of O 1s from a metal's line, less the same in that metal's own oxide, were 92% (0.23 eV) off in r²SCAN, which misses that bar, though the sources themselves scatter by 0.1 to 0.3 eV. The shifts of metal–metal bonds in GaSe and InSe had the right sign and were 33% too small, but are too few for a test. No shift at a vacancy or a hydride was checked.", "series": "XPS shifts: added H atoms in amorphous In–Ga oxide (In:Ga = 1:1)", "cell": {"name": "cell 5, site 125", "atoms_with_no_defect": "In36 Ga36 O108", "side_Å": 13.21, "film's_density_g/cm³": 6.02}, "charge": "−1", "hydrogen_is": "H on metal", "atoms_within_4_Å_of_the_defect_or_described_below,_by_their_numbers_in_this_cell,_xyz_in_Å": "H 180: 0.00 0.00 0.00; In 5: 1.05 1.42 0.35; In 30: -1.10 -1.38 -1.17; O 91: -2.57 -0.17 -0.35; O 164: 0.90 -2.10 -1.25; O 169: -0.32 2.52 -0.96; O 170: 1.02 -1.95 1.67; O 145: 1.82 1.30 -1.91; O 154: 2.62 0.50 1.43; In 9: -0.15 1.28 -2.78; O 75: -1.58 -0.45 2.61; O 151: -1.16 -2.99 0.18; O 125: 0.39 2.28 2.26; O 149: -1.77 -0.02 -2.74; Ga 59: -2.96 -0.54 1.33; Ga 53: 0.01 -1.33 3.04; Ga 70: 2.75 -1.37 1.35; Ga 41: 0.73 -3.39 0.22; O 156: 3.55 -1.36 -0.32; Ga 60: -1.78 3.45 -0.28; O 98: 2.28 3.16 0.06; Ga 61: 1.48 -2.07 -2.96; O 135: 0.44 -0.79 -3.87", "about_this_form": ["This form came from a search for H on metal, which usually isn't the lowest at this charge: in r²SCAN a hydroxyl beside a metal–metal bond is often lower.", "The film doesn't go back once this defect is undone, so its changes include a lasting rearrangement."], "atoms": [{"line": "O 1s of atom 169", "is": "the most changed O within 4 Å", "neighbours_(and_how_many_O_each_metal_has)": "Ga at 1.86 Å (4 O), In at 2.19 Å (5 O), In at 2.21 Å (6 O), In at 2.45 Å (6 O)", "from_the_defect_Å": 2.72, "in_the_perfect_film": "Ga at 1.83 Å (4 O), In at 2.08 Å (5 O), In at 2.22 Å (6 O)", "moved_from_there_Å": 0.87, "initial-state_shift_in_r²SCAN_eV": 0.11, "of_which_the_change_from_the_perfect_film_eV": 0.23, "shift_with_the_hole_eV": {"r²SCAN": -0.04, "LAK": -0.03, "HSE06": -0.04}}, {"line": "In 3d of atom 5", "is": "the nearest metal to an H on metal", "neighbours": "O at 2.12, 2.15, 2.19, 2.20 and 2.39 Å; H at 1.80 Å; nearest metal In at 3.27 Å", "from_the_defect_Å": 1.8, "in_the_perfect_film": "O at 2.08, 2.08, 2.08, 2.16 and 2.18 Å; nearest metal In at 3.30 Å", "moved_from_there_Å": 0.19, "initial-state_shift_in_r²SCAN_eV": -0.2, "of_which_the_change_from_the_perfect_film_eV": 0.02, "shift_with_the_hole_eV": {"r²SCAN": -0.37, "LAK": -0.37, "HSE06": -0.38}}], "other_atoms_within_4_Å": {"columns": "the atom (and its neighbours), its distance from the defect in Å, its initial-state shift in r²SCAN, and the change in that from the perfect film, in eV", "rows": ["In 30 (5 O and 1 H, was 5 O) 2.12 -0.07 0.06", "O 91 (In2Ga) 2.60 -0.45 -0.02", "O 164 (InGa2) 2.60 -0.35 -0.10", "O 170 (Ga3) 2.76 0.05 -0.06", "O 145 (In4, was In3) 2.94 -0.24 0.21", "O 154 (In2Ga) 3.03 -0.33 -0.15", "In 9 (6 O) 3.06 0.11 0.09", "O 75 (Ga3) 3.08 0.45 0.06", "O 151 (In2Ga) 3.21 -0.62 0.10", "O 125 (InGa2) 3.23 0.18 -0.02", "O 149 (In4) 3.26 0.13 -0.03", "Ga 59 (4 O) 3.29 -0.35 0.04", "Ga 53 (4 O) 3.32 -0.07 0.04", "Ga 70 (4 O, was 5 O) 3.35 -0.19 0.04", "Ga 41 (6 O) 3.48 -0.27 0.19", "O 156 (In2Ga) 3.81 -0.47 0.09", "Ga 60 (4 O) 3.89 0.13 0.04", "O 98 (In3) 3.90 -0.50 -0.11", "Ga 61 (4 O) 3.90 -0.19 -0.06", "O 135 (In3Ga) 3.97 -0.01 0.15"]}, "initial-state_shifts_in_r²SCAN_of_the_cell's_108_O": {"mean_change_from_the_perfect_film_of_the_13_within_4_Å_eV": 0.03, "greatest_eV": {"here": 0.97, "at_the_same_sites_in_the_perfect_film": 0.98}, "number_over_+0.8_eV": {"here": 1, "at_the_same_sites_in_the_perfect_film": 2}}, "rough_addition_to_the_shifts_beside_the_defect_if_it_were_alone,_with_no_background_or_free_carriers,_as_a_point_charge_in_the_film's_calculated_static_permittivity_eV": -0.2, "mean_seconds_for_one_hole_on_16_vCPUs,_with_the_last_two_starting_from_r²SCAN's_orbitals": {"the start in PBEsol": 354, "r²SCAN": 552, "LAK": 656, "HSE06": 3352}, "run_times": ["r²SCAN ground state, with core levels and field gradients, in VASP, 2 runs (180 to 181 atoms): 537 to 792 s each on 16 vCPUs (AMD EPYC, Intel Xeon).", "single points with a core hole in r²SCAN, then LAK, then HSE06, in VASP, 2 runs (181 atoms): 4,218 to 5,612 s each on 16 vCPUs (AMD EPYC).", "LAK ground state, with core levels and field gradients, in VASP (181 atoms): 886 s on 16 vCPUs (AMD EPYC).", "HSE06 ground state, with core levels and field gradients, in VASP (181 atoms): 3,198 s on 16 vCPUs (AMD EPYC)."]}